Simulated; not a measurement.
{"formula": "C15H8FNO2", "space_group": "P-1", "property": "refractive index and optical absorption", "method": {"name": "r²SCAN+rVV10 by independent particles, moved to HSE06's gap, without excitons, local fields, phonons or spin–orbit coupling", "program": "dft", "known_error": "In our tests on three crystals of molecules or rare-gas atoms the refractive index was 6 to 9% too high, partly because their relaxed cells are denser than the measured ones."}, "notes": ["Local fields, which are strong in a molecule or a molecular ion, would lower the index most along its bonds, and can halve the birefringence, though they hardly changed a carbonate's.", "The onsets rest on HSE06's gap, which is too narrow in such crystals, and leave out excitons, which lower a real edge and so take back much of that error, or reverse it. In our two tests, that gap lay 0.3 and 0.4 eV above the measured edge of absorption.", "Coordinates of k are in the reciprocal axes of the conventional cell.", "The remaining notes are on the crystal's structure and ground state.", "In a crystal of molecules, the gap in r²SCAN+rVV10 was typically 35 to 45% narrower than by G₀W₀ in our tests."], "structure": {"cell": {"a": 5.343, "b": 9.145, "c": 10.964, "alpha": 83.53, "beta": 81.04, "gamma": 81.44}, "sites": [["C", "2i", 0.0197, 0.1294, 0.1363], ["C", "2i", 0.0406, 0.1992, 0.3374], ["C", "2i", 0.0561, 0.4217, 0.7895], ["C", "2i", 0.0678, 0.3635, 0.6756], ["C", "2i", 0.0877, 0.7764, 0.4595], ["C", "2i", 0.0936, 0.2627, 0.4431], ["C", "2i", 0.1135, 0.7287, 0.3395], ["C", "2i", 0.1335, 0.61, 0.1143], ["C", "2i", 0.1393, 0.2009, 0.2117], ["C", "2i", 0.171, 0.8755, 0.6182], ["C", "2i", 0.1932, 0.9429, 0.8161], ["C", "2i", 0.2754, 0.357, 0.4601], ["C", "2i", 0.2925, 0.9473, 0.691], ["C", "2i", 0.3042, 0.7613, 0.2413], ["C", "2i", 0.3095, 0.7009, 0.1319], ["H", "2i", 0.0907, 0.1313, 0.0382], ["H", "2i", 0.1499, 0.5653, 0.0256], ["H", "2i", 0.1942, 0.4936, 0.7996], ["H", "2i", 0.285, 0.9946, 0.8784], ["H", "2i", 0.3022, 0.2578, 0.1749], ["H", "2i", 0.3735, 0.4717, 0.5932], ["H", "2i", 0.4456, 0.8305, 0.2516], ["H", "2i", 0.4592, 0.9998, 0.6517], ["O", "2i", 0.247, 0.8622, 0.4934], ["O", "2i", 0.442, 0.4008, 0.3772], ["N", "2i", 0.2514, 0.3988, 0.5783], ["F", "2i", 0.4942, 0.7299, 0.0367]], "relaxed_in": "r²SCAN+rVV10", "starting_structure": "a measured one from the Crystallography Open Database"}, "values": {"refractive_index_at_long_wavelengths": 1.94, "electronic_permittivity": 3.77, "refractive_index_at_589_nm": 2.06, "refractive_index_at_589_nm_by_polarisation": {"at 45° from b": 1.5, "at 34° from a": 2.1, "at 16° from c": 2.46}, "birefringence_at_long_wavelengths": 0.761, "birefringence_at_589_nm": 0.954, "abbe_number": 9.1, "onset_of_direct_absorption_at_1_per_μm_eV": 3.4, "onset_above_band_gap_eV": 0.2, "onset_of_direct_absorption_at_10_per_μm_eV": 3.4, "direct_absorption_at_589_nm_per_μm": 0, "efficiency_of_an_ideal_solar_cell_0.5_μm_thick_by_direct_absorption_percent": 1.6}, "ground_state": {"method": "r²SCAN+rVV10", "program": "dft", "energy_above_hull_meV_per_atom": 247, "magnetic_order": "none"}, "notes_on_the_results": {"notes": ["Every transition is moved up by 0.63 eV, which makes the least direct gap 3.40 eV, as in HSE06. The band gap in HSE06 is 3.20 eV, and without phonons nothing is absorbed between the two.", "The transition across r²SCAN+rVV10's least direct gap, at a point near k = (0.43, 0.26, 0.13), is weak: its Kane energy 2|p|²/m is 0.42 eV, as a mean over polarisations. The first transition at that point whose mean Kane energy is 1 eV or more lies 0.20 eV higher. But absorption is strong just above that gap, so the transition across the least direct gap doesn't describe the edge.", "Some polarisation reaches 1 per μm at 3.40 eV, and at 3.92 eV all of them do, a spread of 0.52 eV. The first polarisation lies at 26° from c and the last at 47° from b, 83° apart.", "Up to 10 eV, the mean ε₂, smoothed by 0.1 eV, has peaks of 5.1 at 3.8 eV, 4.5 at 5.0 eV and 1.4 at 7.5 eV.", "Sunlight (AM1.5G) offers 1.1 mA/cm² above the band gap of 3.20 eV, of which a film 500 nm thick on a mirror, with no reflection at its front, absorbs 0.6 by direct transitions. With only the radiative loss of a perfect absorber with that gap, a film's efficiency would be 1.6%.", "The remaining notes are on the crystal's structure and ground state.", "Its volume ends 7% smaller than in the measured structure from which it began. The calculation leaves out thermal and zero-point expansion."]}, "run_times": {"this_property": ["HSE06 single point with band energies (54 atoms, 20 k-points, bands at 7 k-points): 38 s on 32 vCPUs (Intel Xeon).", "r²SCAN+rVV10 single point with independent-particle optics (54 atoms, 40 k-points, 20-point k-mesh for the optics, 220 bands, k·p interpolation between the k-points): 53 s on 16 vCPUs (Intel Xeon).", "r²SCAN+rVV10 single point with independent-particle optics (54 atoms, 40 k-points, 1 k-point for the optics, 75 empty bands): 28 s on 16 vCPUs (AMD EPYC).", "Together these used 42 vCPU-minutes."]}}